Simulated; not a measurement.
{"formula": "Cs2Pb2S3", "space_group": "P2_1/c", "property": "orbital make-up of the electronic states", "method": {"name": "r²SCAN+rVV10, with Löwdin's projections of the states", "program": "our DFT code", "known_error": "In our tests on 61 crystals, our DFT code and VASP agreed within 0.05 eV on a centre and 1 point on a share nine times in ten, but another choice of orbitals often changes a share by 10 to 60% of itself, and typically moves a centre by 0.1 eV, or by 0.3 for an early metal's d and 0.7 for a metal's p."}, "notes": ["Our DFT code projects the states on free atoms' orbitals, made orthogonal by Löwdin's method, and our own script averages over energy, so counts and shares are approximate.", "A shell's centre is the mean energy of the middle 80% of its filled states, over all its element's atoms, and its marks are the means around their 10% and 90% points. Its count includes its share of the bonds, so a formally empty shell has one too.", "Energies are from the valence-band top, and states are counted down to −17 eV. A shell may have gaps between its marks, so its centre is a mean and needn't be a level. Weight in a distant band can pull a mark far out, and the centre too.", "The shares of the highest filled and the lowest empty state are means over any states that are degenerate with them. Those within 0.3 eV can differ, since a flatter band nearby can outweigh that state.", "The rest of the states lies in shells that aren't named, such as most elements' outer s, or in no orbital, as between the atoms. Most metals' empty p shells aren't projected on, so their neighbours' counts and shares take in part of that weight.", "The empty d shell of Cs isn't projected on, so the other atoms' shares take in part of that weight.", "These states are calculated without spin–orbit coupling, which would split Cs 5p and Pb 6p.", "The remaining notes are on the crystal's structure and ground state.", "Without spin–orbit coupling, the gap in r²SCAN+rVV10 of a compound of Pb, Bi or Po can be far wider than the real one, as it is in PbTe and Bi₂Te₃.", "With spin–orbit coupling a gap in r²SCAN+rVV10 is usually too narrow, so it needn't be nearer the real one than the gap without."], "caution": "The crystal's structure or ground state is in some doubt; see the notes after the results.", "values": {"filled_shells": {"Cs 5p": {"electrons_per_atom": 6.0, "centre_eV": -8.42, "lower_mark_eV": -8.7, "upper_mark_eV": -8.1}, "Pb 6s": {"electrons_per_atom": 1.8, "centre_eV": -7.43, "lower_mark_eV": -11.0, "upper_mark_eV": -2.7}, "Pb 6p": {"electrons_per_atom": 1.8, "centre_eV": null, "lower_mark_eV": null, "upper_mark_eV": -1.2}, "S 3p": {"electrons_per_atom": 4.9, "centre_eV": -1.79, "lower_mark_eV": -4.4, "upper_mark_eV": -0.9}}, "shares_within_0.3_eV_of_the_valence_band_top_percent": {"S 3p": 67, "Pb 6p": 17, "Pb 6s": 13, "the rest": 3}, "shares_within_0.3_eV_of_the_conduction_band_bottom_percent": {"Pb 6p": 69, "S 3p": 11, "Pb 6s": 1, "the rest": 19}, "shares_of_the_highest_filled_state_percent": {"S 3p": 66, "Pb 6p": 18, "Pb 6s": 14, "the rest": 2}, "shares_of_the_lowest_empty_state_percent": {"Pb 6p": 71, "S 3p": 9, "the rest": 20}}, "structure": {"cell": {"a": 7.287, "b": 8.378, "c": 8.214, "beta": 100.84}, "sites": [["Cs", "4e", 0.189, 0.1449, 0.387], ["Pb", "4e", 0.3161, 0.661, 0.4783], ["S", "2a", 0, 0, 0], ["S", "4e", 0.4469, 0.032, 0.7694]], "relaxed_in": "r²SCAN+rVV10", "starting_structure": "a calculated one from the Open Quantum Materials Database"}, "ground_state": {"method": "r²SCAN+rVV10", "program": "our DFT code", "energy_above_hull_meV_per_atom": 10, "magnetic_order": "none"}, "notes_on_the_results": {"notes": ["Part of Pb 6p lies far down, among the s bands, which pull its lower mark down to −11.6 eV, and can pull its centre too, which comes out at −3.47 eV, so neither is given as a value.", "The highest energy at which Cs 5p holds most of the states is −8.12 eV, with no empty range between that and the next filled states.", "The remaining notes are on the crystal's structure and ground state.", "Another structure of this formula, one from our own calculations in space group C2/c, lies 8 meV per atom below the crystal."]}, "run_times": {"this_property": ["Our DFT code, r²SCAN+rVV10 single point with density of states (14 atoms, 36 k-points, 392-point k-mesh for the density of states): 63 s on 16 vCPUs (Intel Xeon)."]}}